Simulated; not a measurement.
{"series": "A free film of polar orthorhombic (Pca2₁) HfO2 with (101) faces, 8 layers of cations thick, at its crystal's own lattice, with 4 × (H2O taken up) on each face of the cell", "what_changes": "what cancels the polarisation's bound charge", "about": "These values are gathered from the members' own records, and the series may have further members that aren't given here. A pair of members is compared in the methods that have both. The methods disagree on it if two put it in opposite orders, each by more than any stated margin, and it's otherwise too close to tell if one is within that margin. Signs are counted likewise. A percentage is null where the mean size is within the margin. Agreement between methods doesn't show that they're right.", "quantities": [{"quantity": "the film's energy over the compound's usual crystal, against free H2O at 0 K, in meV per cation", "methods_and_checks": [{"for": ["nothing"], "about": "Single points, in VASP unless another code is named, on r²SCAN+rVV10 structures that the learned potential PET-MAD searched, at 0 K with static nuclei. One-shot HSE06 is HSE06's energy and levels on r²SCAN+rVV10's orbitals, without self-consistency. r²SCAN+rVV10's adsorption energies of water, with no vibrations, against 10 heats measured on oxides' powders: 39% off on average (our mark is 25%), and 10 are too large in size; the changes between them are 59% off (mark 50%), and 26 of 33 go the right way. This missed our marks. r²SCAN+rVV10's adsorption energies of water and ammonia, with no vibrations, against 6 from thermal desorption off single faces of TiO2 and MgO: 24% off on average (our mark is 25%), and 5 are too large in size; the changes between them are 40% off (mark 50%), and 6 of 6 go the right way. This met our marks. r²SCAN+rVV10's surface energies with water, against 7 measured on powders: 62% off on average (our mark is 25%), and 0 are too large in size; the changes between them are 92% off (mark 50%), and 13 of 17 go the right way. This missed our marks. A search with twice the effort, from another seed, found a lower form, by over 0.02 J/m², in 3 of 34 films with an ending or moved ions that keep their phase. The largest gain was 0.09 J/m², or 8% of their mean surface energy. The records give the forms so found, but a film with no such start may have missed as much."}, {"for": ["1 × (H⁺ taken off on the polarisation's positive face and H⁺ added on its negative one)"], "about": "Single points, in VASP unless another code is named, on r²SCAN+rVV10 structures that the learned potential PET-MAD searched, at 0 K with static nuclei. One-shot HSE06 is HSE06's energy and levels on r²SCAN+rVV10's orbitals, without self-consistency. It hasn't been checked against measurements. A search with twice the effort, from another seed, found a lower form, by over 0.02 J/m², in 3 of 34 films with an ending or moved ions that keep their phase. The largest gain was 0.09 J/m², or 8% of their mean surface energy. The records give the forms so found, but a film with no such start may have missed as much."}], "members": [{"member": "nothing", "note": "A film that we count as having left this phase is 0.34 J/m² lower in r²SCAN+rVV10. Its faces have over 11 μC/cm² of uncancelled charge. Any faces with which it leaves its phase are passed over, so its faces needn't be those that it has at other thicknesses. The bare film that its change counts from is only metastable, 0.27 J/m² over one that has left the phase, in r²SCAN+rVV10. Some of its molecules are on no cation, and its levels depend on how those are turned, so they aren't compared.", "r²SCAN+rVV10": -37.0, "r²SCAN": -27.4, "PBEsol": -51.4, "LDA": -180.8, "one-shot HSE06": 20.7}, {"member": "1 × (H⁺ taken off on the polarisation's positive face and H⁺ added on its negative one)", "note": "The bare film that its change counts from is only metastable, 0.27 J/m² over one that has left the phase, in r²SCAN+rVV10. Some of its molecules are on no cation, and its levels depend on how those are turned, so they aren't compared.", "r²SCAN+rVV10": -97.1, "r²SCAN": -79.5, "PBEsol": -101.3, "LDA": -234.1, "one-shot HSE06": -19.3}], "agreement": {"margin": 3.0, "all methods": {"on_each_member's_sign": {"agree": 1, "disagree": 1}, "on_each_pair's_order": {"agree": 1, "disagree": 0}}, "r²SCAN against r²SCAN+rVV10": {"on_each_member's_sign": {"agree": 2, "disagree": 0}, "on_each_pair's_order": {"agree": 1, "disagree": 0}, "mean_difference": 13.6, "mean_absolute_difference_as_percent_of_the_mean_size": 20.3, "mean_absolute_difference_in_changes_between_members_as_percent_of_their_mean_size": 13.3}, "PBEsol against r²SCAN+rVV10": {"on_each_member's_sign": {"agree": 2, "disagree": 0}, "on_each_pair's_order": {"agree": 1, "disagree": 0}, "mean_difference": -9.3, "mean_absolute_difference_as_percent_of_the_mean_size": 13.9, "mean_absolute_difference_in_changes_between_members_as_percent_of_their_mean_size": 17.0}, "LDA against r²SCAN+rVV10": {"on_each_member's_sign": {"agree": 2, "disagree": 0}, "on_each_pair's_order": {"agree": 1, "disagree": 0}, "mean_difference": -140.0, "mean_absolute_difference_as_percent_of_the_mean_size": 209.4, "mean_absolute_difference_in_changes_between_members_as_percent_of_their_mean_size": 11.3}, "one-shot HSE06 against r²SCAN+rVV10": {"on_each_member's_sign": {"agree": 1, "disagree": 1}, "on_each_pair's_order": {"agree": 1, "disagree": 0}, "mean_difference": 67.8, "mean_absolute_difference_as_percent_of_the_mean_size": 101.0, "mean_absolute_difference_in_changes_between_members_as_percent_of_their_mean_size": 33.4}}}, {"quantity": "the polar shift in the film's middle, as a percentage of the crystal's", "methods_and_checks": ["Single points, in VASP unless another code is named, on r²SCAN+rVV10 structures that the learned potential PET-MAD searched, at 0 K with static nuclei. One-shot HSE06 is HSE06's energy and levels on r²SCAN+rVV10's orbitals, without self-consistency. It hasn't been checked against measurements. A search with twice the effort, from another seed, found a lower form, by over 0.02 J/m², in 3 of 34 films with an ending or moved ions that keep their phase. The largest gain was 0.09 J/m², or 8% of their mean surface energy. The records give the forms so found, but a film with no such start may have missed as much. With hydrogen on the faces, the levels depend on which of several nearly tied arrangements is lowest. In 33 of our first 94 watered films with several forms, those within 0.1 eV of each other differed by over 0.5 eV in the vacuum's step, and by up to 1.9 eV, or 30% of an ionisation energy."], "members": [{"member": "nothing", "note": "A film that we count as having left this phase is 0.34 J/m² lower in r²SCAN+rVV10. Its faces have over 11 μC/cm² of uncancelled charge. Any faces with which it leaves its phase are passed over, so its faces needn't be those that it has at other thicknesses. The bare film that its change counts from is only metastable, 0.27 J/m² over one that has left the phase, in r²SCAN+rVV10. Some of its molecules are on no cation, and its levels depend on how those are turned, so they aren't compared.", "r²SCAN+rVV10": 55.0}, {"member": "1 × (H⁺ taken off on the polarisation's positive face and H⁺ added on its negative one)", "note": "The bare film that its change counts from is only metastable, 0.27 J/m² over one that has left the phase, in r²SCAN+rVV10. Some of its molecules are on no cation, and its levels depend on how those are turned, so they aren't compared.", "r²SCAN+rVV10": 105.0}]}]}